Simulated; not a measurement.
{"formula": "BaZrSeS2", "space_group": "P4/mmm", "property": "orbital make-up of the electronic states", "method": {"name": "r²SCAN+rVV10, with Löwdin's projections of the states", "program": "our DFT code", "known_error": "In our tests on 61 crystals, our DFT code and VASP agreed within 0.05 eV on a centre and 1 point on a share nine times in ten, but another choice of orbitals often changes a share by 10 to 60% of itself, and typically moves a centre by 0.1 eV, or by 0.3 for an early metal's d and 0.7 for a metal's p."}, "notes": ["Our DFT code projects the states on free atoms' orbitals, made orthogonal by Löwdin's method, and our own script averages over energy, so counts and shares are approximate.", "A shell's centre is the mean energy of the middle 80% of its filled states, over all its element's atoms, and its marks are the means around their 10% and 90% points. Its count includes its share of the bonds, so a formally empty shell has one too.", "Energies are from the valence-band top, and states are counted down to −17 eV. A shell may have gaps between its marks, so its centre is a mean and needn't be a level. Weight in a distant band can pull a mark far out, and the centre too.", "The shares of the highest filled and the lowest empty state are means over any states that are degenerate with them. Those within 0.3 eV can differ, since a flatter band nearby can outweigh that state.", "The rest of the states lies in shells that aren't named, such as most elements' outer s, or in no orbital, as between the atoms. Most metals' empty p shells aren't projected on, so their neighbours' counts and shares take in part of that weight.", "The empty d shell of Ba is projected on for the shares, and not for the counts.", "The d shell of Ba is wide enough to take in part of the neighbours' states, so its weight in the filled states can be too high.", "These states are calculated without spin–orbit coupling, which would split Ba 5p and Se 4p."], "caution": "The crystal's structure or ground state is in some doubt; see the notes after the results.", "structure": {"cell": {"a": 5.002, "c": 5.273}, "sites": [["Ba", "1a", 0, 0, 0], ["Zr", "1d", 0.5, 0.5, 0.5], ["Se", "1c", 0.5, 0.5, 0], ["S", "2e", 0, 0.5, 0.5]], "relaxed_in": "r²SCAN+rVV10", "starting_structure": "a calculated one from the Alexandria database"}, "values": {"filled_shells": {"Ba 5p": {"electrons_per_atom": 6.0, "centre_eV": -13.13, "lower_mark_eV": -13.5, "upper_mark_eV": -12.4}, "Zr 4d": {"electrons_per_atom": 2.7, "centre_eV": null, "lower_mark_eV": null, "upper_mark_eV": -1.8}, "Se 4p": {"electrons_per_atom": 4.9, "centre_eV": -2.3, "lower_mark_eV": -3.9, "upper_mark_eV": -0.8}, "S 3p": {"electrons_per_atom": 4.9, "centre_eV": -2.43, "lower_mark_eV": -4.1, "upper_mark_eV": -0.8}}, "shares_within_0.3_eV_of_the_valence_band_top_percent": {"S 3p": 68, "Se 4p": 28, "Ba 5d": 3, "the rest": 1}, "shares_within_0.3_eV_of_the_conduction_band_bottom_percent": {"Zr 4d": 85, "Ba 5d": 6, "S 3p": 3, "Se 4p": 2, "the rest": 4}, "shares_of_the_highest_filled_state_percent": {"S 3p": 99, "the rest": 1}, "shares_of_the_lowest_empty_state_percent": {"Zr 4d": 87, "Ba 5d": 9, "the rest": 3}}, "ground_state": {"method": "r²SCAN+rVV10", "program": "our DFT code", "energy_above_hull_meV_per_atom": 59, "magnetic_order": "none"}, "notes_on_the_results": {"notes": ["Part of Zr 4d lies far down, among the s bands, which pull its lower mark down to −10.5 eV, and can pull its centre too, which comes out at −3.82 eV, so neither is given as a value.", "The highest energy at which Ba 5p holds most of the states is −12.72 eV, with no empty range between that and the next filled states.", "The remaining notes are on the crystal's structure and ground state.", "At its size, the gap in r²SCAN+rVV10 is typically 20 to 40% too narrow, by our tests, and can be under half the real one."]}, "run_times": {"this_property": ["Our DFT code, r²SCAN+rVV10 single point with density of states, 2 runs (5 atoms, 6×6×6 k-mesh, 11×11×11 k-mesh for the density of states): 19 s each on 4 vCPUs (AMD EPYC).", "Of these, the runs added for the analysis of the shells (methods run: r²SCAN+rVV10) used 76 vCPU-seconds.", "Of these, the runs added for the analysis of the band edges (methods run: r²SCAN+rVV10) used 76 vCPU-seconds.", "A calculation may also rest on runs that weren't added for it."]}}